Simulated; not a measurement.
{"formula": "ZnInGaO4", "space_group": "R3m", "property": "point defect", "of": {"defect": "Ba on In's site"}, "method": {"name": "r²SCAN supercell at one k-point, searched from several starting structures in PBEsol, corrected for its size, and set against HSE06's band edges, with the energies of the states that are stable or nearly so from a larger supercell of 175 atoms", "program": "VASP 6.6.1, with our DFT code for the band edges and the permittivity, and pydefect 0.10.1 for the correction", "known_error": "Twenty-four acceptors' levels were 0.26 eV from measured ones on average, and mostly too deep, and localised holes were up to 0.8 eV too deep; formation energies were 0.5 eV off for Schottky and Frenkel pairs, nearly all in halides, and a like calculation of neutral oxygen vacancies was 0.8 eV off; those tests had no larger supercell, with which 21 acceptors' error fell from 0.22 to 0.16 eV."}, "notes": ["Charges from +1 to −1 were calculated, in a supercell of 63 atoms whose images lie 9.9 Å apart. There, at one mean-value k-point, away from Γ, VASP relaxed 16 defect structures with PBEsol, and then, with r²SCAN, the best at each charge that the defect held. A relaxation stops, often at its first step in the second functional, once it is predicted to gain under 4 meV more in the first or 8 meV in the second, and that gain is counted. One that runs out of steps may have up to 50 meV left. The size correction (after Kumagai and Oba) uses a static permittivity of 9.4 to 13.0 by axis.", "The remaining notes are on the crystal's structure and ground state.", "The gap of an oxide of Zn, Cd, In or tetravalent Sn in r²SCAN is often half the real one."], "caution": "Some of these results are doubtful; see the notes after them.", "values": {"host_band_gap_eV": 3.01, "stable_charges": [0, -1], "further_charges_may_be_stable": true, "transition_levels": [{"charges": "0/-1", "above_valence_band_eV": 0.73, "below_conduction_band_eV": 2.28, "kind": "hole localised at the defect"}], "growth_for_these_energies": {"favours_the_defect": "most", "chemical_potentials_from_elements_at_0_K_eV": {"Ba": -5.26, "In": -2.98}, "in_equilibrium_with": ["the phases into which the crystal would decompose, in its place", "O₂ gas at 1000 K and 1 bar", "solid In₂O₃ from the Materials Project", "solid ZnO from the Materials Project", "solid ZnGa₂O₄ from the Materials Project", "solid BaGa₂O₄ (structure by analogy)"]}, "unpaired_electrons": {"0": 1, "-1": 0}, "capture_of_a_carrier": {"charge_before": 0, "captures": "electron", "zero_phonon_line_eV": 2.28, "relaxation_energy_eV": 0.73, "mean_phonon_energy_meV": 47, "huang_rhys_factor": 15.8, "classical_barrier_to_nonradiative_capture_eV": 0.82, "emission_peak_if_radiative_eV": 1.55, "emission_width_at_300_K_eV": 0.51}}, "structure": {"cell": {"a": 3.311, "c": 25.764}, "sites": [["Zn", "3a", 0, 0, 0], ["In", "3a", 0, 0, 0.2157], ["Ga", "3a", 0, 0, 0.4316], ["O", "3a", 0, 0, 0.0977], ["O", "3a", 0, 0, 0.3553], ["O", "3a", 0, 0, 0.5074], ["O", "3a", 0, 0, 0.9235]], "relaxed_in": "r²SCAN", "starting_structure": "a calculated one from the Materials Project"}, "ground_state": {"method": "r²SCAN", "program": "our DFT code", "energy_above_hull_meV_per_atom": 22, "magnetic_order": "none"}, "notes_on_the_results": {"notes": ["Aligned by the mean electrostatic potential, HSE06's valence-band top lies 0.96 eV below r²SCAN's, and its conduction-band bottom 0.29 eV above r²SCAN's, whose gap is 1.76 eV with the supercell's settings. Unless it is said below, a deep level stays put while those edges move, so its depth changes by that edge's shift.", "With r²SCAN, VASP also relaxed the states that are stable or nearly so in a larger supercell, of 175 atoms whose images lie 12.8 Å apart, and corrected them likewise. That changed their energies by −0.06 eV at 0 with the hole trapped, −0.06 eV at 0 with the hole trapped in another way and −0.22 eV at −1. The results include those changes, while the structures, the relaxation that follows a capture and any other state's energy are the first cell's. Counting from the valence-band top, the first cell alone gave (0/−1) at 0.89 eV. A still larger cell might move (0/−1) and the formation energy by up to as much again, either way.", "At the level (0/−1) the hole is localised on a single O (one with 1 Ba, 2 In and 1 Zn neighbours). Its energy is taken from the orbital that it empties, in the distorted cell with that orbital filled, since r²SCAN would spread it out, and moves with the valence-band top from r²SCAN to HSE06. It isn't known whether the defect can turn positive, since no starting structure put a second hole into the first one's distortion.", "At a charge of −1, it has 7 O at 2.50 to 2.98 Å, where In had 6 O at 2.19 Å, and lies 0.5 Å off the site. At a charge of 0 the defect has the localised hole. 58% of its orbital is on one O, with 9% on one Ba and 8% on another O, up to 4.9 Å away. The first O's bond to Zn, of 1.94 Å, lengthens by 0.05 Å, its 2 bonds to In, of 2.13 Å, lengthen by 0.12 Å, and its bond to Ba, of 2.51 Å, shortens by 0.07 Å.", "These energies put the crystal 22 meV per atom above its competing phases of other formulas, which is within the functional's error, so it is taken as level with them, which narrows the chemical potentials' range or fixes them.", "At a charge of 0 the defect can capture an electron from the conduction-band bottom, which frees 2.28 eV. The atoms then move, by 2.2 amu^½ Å in mass-weighted distance, and give 0.73 eV to phonons, so the emission peaks at 1.55 eV. Of that relaxation, 0.36 eV is the correction for the cell's size, mostly for the ions' polarisation beyond it. The motion and its forces are only those within the cell. By the forces that set off that motion, the phonons' mean energy is 47 meV, and so the Huang–Rhys factor is 16. That makes the band 0.44 eV wide at half its height in the cold, and 0.51 eV at 300 K. The two states' parabolas cross 0.82 eV up, which is the classical barrier to capture without light. Any error in HSE06's gap passes into these energies. Stiff modes rule the phonons' mean energy, so the Huang–Rhys factor is a lower bound. In our tests in GaN, this method's emission peaks were 0.15 to 0.9 eV too low.", "By this method a hole also traps itself in the perfect crystal, by perhaps 0.25 eV, so no more than the rest of its depth binds it to the defect.", "O₂ is taken as no richer than at 1000 K and 1 bar, and all else is at 0 K. The supercell's shape and volume were held, and the strain around this Ba reaches its images, so the formation energies may be too high or too low.", "Only the nearest neighbours are listed, so longer bonds may be left out. HSE06 often makes so wide a gap too narrow, by a few tenths of an eV or, in the widest, by over 2 eV, so levels may lie further from one edge or both than is given, and one just inside the true gap may be missed. The edges' error also passes into the formation energies of charged states, and of those with a shallow or localised carrier.", "The functionals r²SCAN and HSE06 agree that this defect can turn negative (an acceptor level), and that it is stable at a charge of 0 and −1. A level counts here however deep it is, and needn't dope the crystal. Further charges may be stable in each. The one level that can be compared is (0/−1): r²SCAN and HSE06 put it 24% and 17% of the way up their gaps, and differ by 7% of the gap. These results aren't independent: the hybrid starts from r²SCAN's structures and spins and tries no other charge, and r²SCAN takes HSE06's band edges. The defect wasn't calculated in DD-RSH-CAM.", "Across a series of dopants on In's site in this crystal, r²SCAN, HSE06 and DD-RSH-CAM only partly agree on the trend of the levels that all three give as values. Among 10 dopants, 23 pairs of those levels have the same charges and lie at least 5% of the gap apart in some functional, and all three put 18 of these pairs in the same order. That leaves out any level that one of them doesn't settle, on which they may agree less. On whether a dopant can turn positive, negative, both or neither anywhere in the gap, they agree for 10 of the 11 whose stable charges all three give."]}, "run_times": {"this_property": ["Our DFT code, r²SCAN single point (7 atoms, 121 k-points): 4 s on 4 vCPUs (AMD EPYC).", "Our DFT code, HSE06 single point with band energies (7 atoms, 121 k-points, bands at 3 k-points): 31 s on 16 vCPUs (AMD EPYC).", "Our DFT code, r²SCAN single point with band energies (7 atoms, 432 k-points, bands at 4 k-points): 5 s on 4 vCPUs (AMD EPYC).", "Our DFT code, r²SCAN DFPT Γ-point phonons, permittivity and Born charges with their ground state (7 atoms, 256 k-points, further k-points of its own for the field's response): 15 s on 16 vCPUs (AMD EPYC).", "pydefect, finite-size charge corrections, 23 runs: 2 to 5 s each on 4 vCPUs, summing to 67 s.", "Its runs, timed or not, include those on the perfect crystal, and any on an element, but not those behind its hull of competing phases."]}}